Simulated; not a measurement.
{"formula": "Y2Pt", "space_group": "Cmc2_1", "property": "Bader charges", "method": {"name": "r²SCAN, with Bader's analysis of the density", "program": "our DFT code", "known_error": "In our tests on over 100 crystals, our DFT code's and VASP's mean charges of an element differed by 0.01 e in the median, and by about 0.3 e at most, in perchlorates, where our DFT code's match a calculation with all the electrons."}, "notes": ["Sites are numbered by element in the order of the structure's list, and are given only where an element's atoms differ by 0.05 e or more.", "A Bader charge is not an oxidation state: in a salt it's usually smaller, and in an alloy it also counts how the atoms share the space.", "Our own script averages the atoms' charges, and gives any maximum of the density on a bond between two like atoms of a non-metal or metalloid to those atoms.", "Electrons between the atoms, as in an electride, count as an atom's unless the density has a maximum there.", "The values leave out spin–orbit coupling."], "caution": "The crystal's structure or ground state is in some doubt; see the notes after the results.", "structure": {"cell": {"a": 3.731, "b": 12.473, "c": 6.764}, "sites": [["Y", "4a", 0, 0.0194, 0], ["Y", "4a", 0, 0.2858, 0.1748], ["Pt", "4a", 0, 0.3825, 0.7756]], "relaxed_in": "r²SCAN", "starting_structure": "a calculated one from the Alexandria database"}, "values": {"mean_charges_e": {"Y": 1.33, "Pt": -2.65}, "charges_of_unlike_sites_e": {"Y1": 1.21, "Y2": 1.44}, "mean_basin_volumes_Å3": {"Y": 20.3, "Pt": 38.2}}, "ground_state": {"method": "r²SCAN", "program": "our DFT code", "energy_above_hull_meV_per_atom": 53, "magnetic_order": "antiferromagnetic"}, "notes_on_the_results": {"notes": ["The remaining notes are on the crystal's structure and ground state.", "The crystal lies 53 meV per atom above another structure of this formula, one from the Materials Project in space group Pnma.", "Only some starts reach its moments, and DFT often gives such a metal moments that the real one lacks, so this one's may not be real."]}, "run_times": {"this_property": ["Our DFT code, r²SCAN single point with Bader charges, 2 runs (6 atoms, 600 k-points, spin-polarised): 1.9 to 5.8 min each on 16 vCPUs (Intel Xeon)."]}}